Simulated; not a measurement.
{"formula": "Ca2NBr", "space_group": "R-3m", "property": "orbital make-up of the electronic states", "method": {"name": "r²SCAN, with Löwdin's projections of the states", "program": "our DFT code", "known_error": "In our tests on 61 crystals, our DFT code and VASP agreed within 0.05 eV on a centre and 1 point on a share nine times in ten, but another choice of orbitals often changes a share by 10 to 60% of itself, and typically moves a centre by 0.1 eV, or by 0.3 for an early metal's d and 0.7 for a metal's p."}, "notes": ["Our DFT code projects the states on free atoms' orbitals, made orthogonal by Löwdin's method, and our own script averages over energy, so counts and shares are approximate.", "A shell's centre is the mean energy of the middle 80% of its filled states, over all its element's atoms, and its marks are the means around their 10% and 90% points. Its count includes its share of the bonds, so a formally empty shell has one too.", "What a shell has below the lowest energy that is counted, as in the 2s bands of N, O and F, is left out, so its count can be short.", "Energies are from the valence-band top, and states are counted down to −12 eV. A shell may have gaps between its marks, so its centre is a mean and needn't be a level. Weight in a distant band can pull a mark far out, and the centre too.", "The shares of the highest filled and the lowest empty state are means over any states that are degenerate with them. Those within 0.3 eV can differ, since a flatter band nearby can outweigh that state.", "The rest of the states lies in shells that aren't named, such as most elements' outer s, or in no orbital, as between the atoms. Most metals' empty p shells aren't projected on, so their neighbours' counts and shares take in part of that weight.", "The empty d shell of Ca is projected on for the shares, and not for the counts.", "The d shell of Ca is wide enough to take in part of the neighbours' states, so its weight in the filled states can be too high.", "These states are calculated without spin–orbit coupling, which would split Br 4p.", "The remaining notes are on the crystal's structure and ground state.", "The gap in r²SCAN is typically 20 to 30% too narrow, by our tests."], "structure": {"cell": {"a": 3.701, "c": 20.581}, "sites": [["Ca", "6c", 0, 0, 0.2744], ["N", "3a", 0, 0, 0], ["Br", "3b", 0, 0, 0.5]], "relaxed_in": "r²SCAN", "starting_structure": "a calculated one from the Materials Project"}, "values": {"filled_shells": {"N 2p": {"electrons_per_atom": 4.9, "centre_eV": -0.37, "lower_mark_eV": -0.9, "upper_mark_eV": -0.1}, "Br 4p": {"electrons_per_atom": 5.7, "centre_eV": -3.91, "lower_mark_eV": -4.8, "upper_mark_eV": -2.7}}, "shares_within_0.3_eV_of_the_valence_band_top_percent": {"N 2p": 76, "Ca 3d": 19, "Br 4p": 1, "the rest": 4}, "shares_within_0.3_eV_of_the_conduction_band_bottom_percent": {"Ca 3d": 92, "N 2p": 1, "Br 4p": 1, "the rest": 7}, "shares_of_the_highest_filled_state_percent": {"N 2p": 78, "Ca 3d": 18, "Br 4p": 1, "the rest": 2}, "shares_of_the_lowest_empty_state_percent": {"Ca 3d": 93, "the rest": 7}}, "ground_state": {"method": "r²SCAN", "program": "our DFT code", "energy_above_hull_meV_per_atom": 0, "magnetic_order": "none"}, "run_times": {"this_property": ["Our DFT code, r²SCAN single point with density of states, 2 runs (4 atoms, 8×8×8 k-mesh, 18×18×18 k-mesh for the density of states): 18 to 21 s each on 4 vCPUs (AMD EPYC).", "Of these, the runs added for the analysis of the shells (methods run: r²SCAN) used 72 vCPU-seconds.", "Of these, the runs added for the analysis of the band edges (methods run: r²SCAN) used 84 vCPU-seconds.", "A calculation may also rest on runs that weren't added for it."]}}